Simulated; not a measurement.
{"formula": "BaB2Se4", "space_group": "Cccm", "property": "point defect", "of": {"defect": "N on Se's site", "site": ["Se", "8l", 0.2495, 0.8894, 0]}, "method": {"name": "r²SCAN+rVV10 supercell at one k-point, searched from several starting structures in PBEsol, corrected for its size, and set against HSE06's band edges", "program": "VASP 6.6.1, with our DFT code for the band edges and the permittivity, and pydefect 0.10.1 for the correction", "known_error": "Twenty-four acceptors' levels were 0.26 eV from measured ones on average, and mostly too deep, and localised holes were up to 0.8 eV too deep; formation energies were 0.5 eV off for Schottky and Frenkel pairs, nearly all in halides, and a like calculation of neutral oxygen vacancies was 0.8 eV off."}, "notes": ["Charges from +1 to −1 were calculated, in a supercell of 56 atoms whose images lie 11.1 Å apart. There, at one mean-value k-point, away from Γ, VASP relaxed eleven defect structures with PBEsol, and then, with r²SCAN+rVV10, the best at each charge that the defect held. A relaxation stops, often at its first step in the second functional, once it is predicted to gain under 4 meV more in the first or 8 meV in the second, and that gain is counted. One that runs out of steps may have up to 50 meV left. The size correction (after Kumagai and Oba) uses a static permittivity of 7.5 to 9.9 by axis. Of two sites it is on the one that is lowest at a charge of −1, by 0.07 eV in PBEsol. Its other charges were started only there, and on another site its levels may differ.", "N₂ is taken as no richer than at 1000 K and 1 bar, and all else is at 0 K.", "The remaining notes are on the crystal's structure and ground state.", "The crystal lies 16 meV per atom above another structure of this formula, one built by analogy with a form of BaB₂S₄, in space group Cc.", "The gap in r²SCAN+rVV10 is typically 20 to 30% too narrow, by our tests."], "caution": "Some of these results are doubtful; see the notes after them.", "values": {"host_band_gap_eV": 2.54, "stable_charges": [1, 0, -1], "transition_levels": [{"charges": "+1/0", "above_valence_band_eV": null, "below_conduction_band_eV": null}, {"charges": "0/-1", "above_valence_band_eV": 0.96, "below_conduction_band_eV": 1.58, "kind": "hole localised at the defect"}], "formation_energy_with_fermi_level_at_valence_band_top_eV": {"+1": 3.06, "0": 3.31, "-1": 4.27}, "formation_energy_with_fermi_level_in_mid_gap_eV": 3.0, "growth_for_these_energies": {"favours_the_defect": "most", "chemical_potentials_from_elements_at_0_K_eV": {"N": -2.47, "Se": -0.13}, "in_equilibrium_with": ["the phases into which the crystal would decompose, in its place", "solid BSe from our own calculations", "solid BN from the Materials Project"]}, "unpaired_electrons": {"+1": 0, "0": 1, "-1": 0}, "capture_of_a_carrier": {"charge_before": 0, "captures": "electron", "zero_phonon_line_eV": 1.58, "relaxation_energy_eV": 0.38, "mean_phonon_energy_meV": 43, "huang_rhys_factor": null, "classical_barrier_to_nonradiative_capture_eV": 0.94, "emission_peak_if_radiative_eV": 1.2, "emission_width_at_300_K_eV": 0.37}}, "structure": {"cell": {"a": 5.542, "b": 11.079, "c": 11.089}, "sites": [["Ba", "4a", 0, 0, 0.25], ["B", "8l", 0.0002, 0.2517, 0], ["Se", "8k", 0.25, 0.25, 0.1393], ["Se", "8l", 0.2495, 0.8894, 0]], "relaxed_in": "r²SCAN+rVV10", "starting_structure": "a calculated one, made by putting other elements into a structure from the Materials Project or the Crystallography Open Database and relaxing it with the learned potential PET-OMat"}, "ground_state": {"method": "r²SCAN+rVV10", "program": "our DFT code", "energy_above_hull_meV_per_atom": 16, "magnetic_order": "none"}, "notes_on_the_results": {"notes": ["Aligned by the mean electrostatic potential, HSE06's valence-band top lies 0.30 eV below r²SCAN+rVV10's, and its conduction-band bottom 0.36 eV above r²SCAN+rVV10's, whose gap is 1.87 eV with the supercell's settings. Unless it is said below, a deep level stays put while those edges move, so its depth changes by that edge's shift.", "The level (+1/0) isn't settled, since if the localised hole comes out too deep, it comes out too near the valence band. The crossing (+1/−1) doesn't depend on that, and lies 0.61 eV above the valence-band top. At the level (0/−1) the hole is localised on a single Se (one with 2 B and 2 Ba neighbours). Its energy is taken from the orbital that it empties, in the distorted cell with that orbital filled, since r²SCAN would spread it out, and moves with the valence-band top from r²SCAN to HSE06.", "At a charge of −1, it has 2 B at 1.45 Å, where Se had 2 B at 2.08 Å, and lies 0.6 Å off the site. At a charge of +1, it has 2 B at 1.39 to 1.43 Å, where Se had 2 B at 2.08 Å, and lies 1.5 Å off the site. At a charge of 0 the defect has the localised hole. 51% of its orbital is on one Se, with 20% in all on two more Se and 7% on one B, up to 5.2 Å away. The first Se's 2 bonds to B, of 2.08 to 2.20 Å, change by between −0.05 and +1.01 Å, and its 2 bonds to Ba, of 3.27 Å, change by between −0.02 and +0.04 Å. The Se moves 0.58 Å relative to those neighbours. A bond breaks between one B and one Se, which part from 2.20 to 3.21 Å.", "These energies put the crystal 13 meV per atom above its competing phases of other formulas, which is within the functional's error, so it is taken as level with them, which narrows the chemical potentials' range or fixes them.", "At a charge of 0 the defect can capture an electron from the conduction-band bottom, which frees 1.58 eV. The atoms then move, by 6.4 amu^½ Å in mass-weighted distance, and give 0.38 eV to phonons, so the emission peaks at 1.20 eV. Of that relaxation, 0.12 eV is the correction for the cell's size, mostly for the ions' polarisation beyond it. The motion and its forces are only those within the cell. By the forces that set off that motion, the phonons' mean energy is 43 meV, and so the Huang–Rhys factor is 9.0. That makes the band 0.30 eV wide at half its height in the cold, and 0.37 eV at 300 K. The two states' parabolas cross 0.94 eV up, which is the classical barrier to capture without light. Any error in HSE06's gap passes into these energies. Stiff modes rule the phonons' mean energy, and far softer ones the atoms' motion, so that Huang–Rhys factor can't be trusted. In our tests in GaN, this method's emission peaks were 0.15 to 0.9 eV too low.", "These numbers aren't settled, and are only for information. Counted from the valence-band top, the runs put the level (+1/0) at 0.26 eV.", "Only the nearest neighbours are listed, so longer bonds may be left out. HSE06 often makes so wide a gap too narrow, by a few tenths of an eV or, in the widest, by over 2 eV, so levels may lie further from one edge or both than is given, and one just inside the true gap may be missed. The edges' error also passes into the formation energies of charged states, and of those with a shallow or localised carrier."]}, "run_times": {"this_property": ["Our DFT code, r²SCAN single point, 2 runs (14 atoms): 9 s (24 k-points) and 20 s (144 k-points) on 4 vCPUs (AMD EPYC).", "Our DFT code, r²SCAN single point with band energies (14 atoms, 24 k-points, bands at 56 k-points): 12 s on 16 vCPUs (AMD EPYC).", "Our DFT code, r²SCAN single point with band energies, 2 runs (14 atoms): 12 s (81 k-points, bands at 4 k-points) and 13 s (24 k-points, bands at 8 k-points) on 4 vCPUs.", "Our DFT code, HSE06 single point with band energies (14 atoms, 24 k-points, bands at 1 k-point): 96 s on 16 vCPUs (Intel Xeon).", "Our DFT code, r²SCAN DFPT Γ-point phonons, permittivity and Born charges with their ground state (14 atoms, 48 k-points, further k-points of its own for the field's response): 2.6 min on 16 vCPUs (Intel Xeon).", "pydefect, finite-size charge corrections, 19 runs: 2 to 5 s each on 4 vCPUs, summing to 51 s.", "Its runs, timed or not, include those on the perfect crystal, and any on an element, but not those behind its hull of competing phases."]}}